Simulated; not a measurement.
{"formula": "Sc2TeS2", "space_group": "Immm", "property": "point defect", "of": {"defect": "interstitial S"}, "method": {"name": "HSE06 supercell at one k-point, with the atoms held where r²SCAN+rVV10 left them after a search in PBEsol, and corrected for its size", "program": "VASP 6.6.1, with our DFT code for the band gap and the permittivities, and pydefect 0.10.1 for the correction"}, "notes": ["Charges from 0 to −2 were calculated, in a supercell of 50 atoms whose images lie 10.9 Å apart. There, at one mean-value k-point, away from Γ, VASP relaxed nine defect structures with PBEsol, and then, with r²SCAN+rVV10, the best at each charge that the defect held. A relaxation stops, often at its first step in the second functional, once it is predicted to gain under 4 meV more in the first or 8 meV in the second, and that gain is counted. One that runs out of steps may have up to 50 meV left. The size correction (after Kumagai and Oba) uses a static permittivity of 17 to 24 by axis.", "Only its likeliest places were calculated, so a lower one may have been missed. Only the nearest neighbours are listed, so longer bonds may be left out.", "The remaining notes are on the crystal's structure and ground state.", "Without spin–orbit coupling, a narrow gap in r²SCAN+rVV10 of a compound of Sb, Te, Hg or Tl can be too wide as well as too narrow."], "structure": {"cell": {"a": 3.9, "b": 5.079, "c": 12.531}, "sites": [["Sc", "4i", 0, 0, 0.1707], ["Te", "2b", 0, 0.5, 0.5], ["S", "4j", 0.5, 0, 0.3044]], "relaxed_in": "r²SCAN+rVV10", "starting_structure": "a calculated one, made by putting other elements into a structure from the Materials Project or the Crystallography Open Database and relaxing it with the learned potential PET-OMat"}, "values": {"host_band_gap_eV": 1.53, "stable_charges": [0], "further_charges_may_be_stable": true, "transition_levels": []}, "ground_state": {"method": "r²SCAN+rVV10", "program": "our DFT code", "energy_above_hull_meV_per_atom": 25, "magnetic_order": "none"}, "notes_on_the_results": {"notes": ["VASP then ran HSE06 on two of the defect's structures and on the perfect cell, with the atoms held. Those are the states that were stable in r²SCAN or might become so, and the hybrid hasn't tested any other charge. The valence-band top is the perfect cell's highest level, moved by r²SCAN's step from its k-point to the true top, and the gap of 1.5 eV is HSE06's by our DFT code. These values leave out spin–orbit coupling, which narrows the ground state's gap by 0.08 eV.", "The defect is neutral at every Fermi level, with no level found in the gap. No positive state was found to be stable in the gap. No negative state was found to be stable in the gap (though the crossing (0/−2) lies only 0.34 eV inside the conduction band).", "Counting from the valence-band top, the study from r²SCAN+rVV10's energies, in the same gap, has no level in the gap.", "At a charge of 0, it has 1 Te at 2.53 Å and 4 Sc at 2.79 to 2.90 Å, and one Te atom has moved 1.5 Å away from it.", "No run was made at a positive charge, since the search stops where PBEsol shows no level of the defect's own for more holes, so such a state isn't ruled out."], "on_the_method": {"known_error": "This sort of defect wasn't checked systematically, but donors' levels deeper than 0.1 eV were 0.3 eV from measured ones on average, and anion vacancies' 0.5 eV."}}, "run_times": {"this_property": ["Our DFT code, r²SCAN single point, 2 runs (5 atoms): 5 s (72 k-points) and 12 s (320 k-points) on 4 vCPUs (AMD EPYC).", "Our DFT code, r²SCAN single point with band energies, 3 runs (5 atoms, 72 k-points): from 7 s (bands at 12 k-points) to 46 s (bands at 109 k-points) on 4 vCPUs, summing to 61 s.", "Our DFT code, HSE06 single point with band energies (5 atoms, 144 k-points, bands at 6 k-points): 1.8 min on 16 vCPUs (Intel Xeon).", "Our DFT code, r²SCAN single point with band energies (5 atoms, 243 k-points, bands at 4 k-points): 4 s on 4 vCPUs (AMD EPYC 9R45).", "Our DFT code, r²SCAN DFPT Γ-point phonons, permittivity and Born charges with their ground state (5 atoms, 144 k-points, 576-point k-mesh for the density and further k-points of its own for the field's response): 1.9 min on 4 vCPUs (Intel Xeon Platinum 8375C).", "pydefect, finite-size charge corrections, 6 runs: 2 s each on 4 vCPUs, summing to 12 s.", "Its runs, timed or not, include those on the perfect crystal, and the semilocal search for the defect's structures."]}}